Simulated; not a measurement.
{"formula": "Tl2SnS3", "space_group": "C2/m", "property": "relaxed structure and ground state", "method": {"name": "r²SCAN", "program": "VASP 6.6.1", "in_general": "The crystal is relaxed with density functional theory in VASP, a plane-wave PAW code, using r²SCAN, a meta-GGA functional, with spin. DFT starts from a learned potential's guess (PET-MAD or PET-OMat) where that lies near the starting structure, and from the starting structure too where the guess goes far. A few collinear magnetic orders are tried wherever a moment survives, and the relaxation keeps the starting symmetry unless such an order lowers it. All this is at 0 K, for perfectly ordered crystals, without zero-point energy, spin–orbit coupling, a Hubbard U or long-range dispersion forces. VASP gives the energies, forces and stresses, and our own optimiser moves the atoms and the cell, with the stress corrected for the finite cutoff.", "caveats": ["Spin–orbit coupling, which is left out, may narrow this gap. In our tests on 202 insulators with thallium, pooled over methods from PBE and r²SCAN to hybrids and G₀W₀, it took 0.15 eV off the gap in the median, and up to 1.0."]}, "values": {"volume_Å3_per_atom": 28.25, "density_g_per_cm3": 6.11, "formation_energy_eV_per_atom": -0.504, "cohesive_energy_eV_per_atom": 3.2, "band_gap_eV": 1.21, "least_direct_gap_eV": 1.21, "magnetic_order": "none"}, "structure": {"cell": {"a": 23.488, "b": 3.871, "c": 7.457, "beta": 91.12}, "sites": [["Tl", "4i", 0.0093, 0, 0.2508], ["Tl", "4i", 0.1592, 0, 0.7601], ["Sn", "4i", 0.3512, 0, 0.7413], ["S", "4i", 0.214, 0, 0.2611], ["S", "4i", 0.4117, 0, 0.4905], ["S", "4i", 0.4124, 0, 0.9979]], "relaxed_in": "r²SCAN", "starting_structure": "a measured one from the Crystallography Open Database", "before_relaxation": {"space_group": "C2/m", "cell": {"a": 23.052, "b": 3.837, "c": 7.386, "beta": 94.04}, "sites": [["Tl", "4i", 0.0059, 0, 0.2525], ["Tl", "4i", 0.1636, 0, 0.7875], ["Sn", "4i", 0.3509, 0, 0.7188], ["S", "4i", 0.2141, 0, 0.288], ["S", "4i", 0.4106, 0, 0.472], ["S", "4i", 0.413, 0, 0.9884]]}}, "measured": ["Measured at an unlisted temperature: a = 23.052 Å, b = 3.837 Å, c = 7.386 Å and β = 94.04° (Monatshefte für Chemie 115, 1133, 1984; COD 1540278). The relaxed volume is 4.0% larger. In the measured cell, the relaxed fractional coordinates put every atom within 0.22 Å of its measured place."], "notes_on_the_results": {"notes": ["Relaxed Tl₂SnS₃: space group C2/m, 12 atoms in the primitive cell, 28.25 Å³ per atom, 6.11 g/cm³", "Neighbours: Tl1 has 8 S at 3.27 to 3.52 Å and 2 Tl at 3.75 and 3.76 Å [TlS₈ cube]. Tl2 has 6 S (2 at 3.14, 2 at 3.15 and 2 at 3.56 Å) [2 more S at 3.93 to 3.96 Å]. Sn has 4 S (2 at 2.37 and 2 at 2.47 Å) [SnS₄ tetrahedron, angles 103 to 112°]. S1 has 2 Sn at 2.47 Å (103° apart) and 2 Tl at 3.56 Å. S2 has 1 Sn at 2.37 Å and 6 Tl (2 at 3.14, 2 at 3.28 and 2 at 3.52 Å). S3 has 1 Sn at 2.37 Å and 6 Tl (2 at 3.15, 2 at 3.27 and 2 at 3.51 Å). The shortest Tl–Sn distance is 3.81 Å and Sn–Sn 3.87 Å.", "Formation energy: −0.504 eV per atom, from hcp Tl (space group P6_3/mmc), grey Sn (space group Fd-3m) and orthorhombic S₈ (space group Fddd).", "Magnetism: no moments survive from a start with parallel spins.", "Band gap (r²SCAN): 1.21 eV, direct, at Γ. Spin–orbit coupling, which is left out, may narrow this gap. In our tests on 202 insulators with thallium, pooled over methods from PBE and r²SCAN to hybrids and G₀W₀, it took 0.15 eV off the gap in the median, and up to 1.0."]}, "run_times": {"this_calculation": ["VASP, r²SCAN single point (12 atoms, 25 k-points, spin-polarised, light settings): 7.1 min on 4 vCPUs (AMD EPYC).", "The learned potential PET-OMat, finite-difference Hessian to precondition DFT's relaxation, 2 runs (12 atoms): 11 to 12 s each on 4 vCPUs (AMD EPYC).", "VASP, r²SCAN relaxation, 2 runs (12 atoms): 6.3 min (25 k-points, 8 steps) and 11 min (60 k-points, 3 steps) on 16 vCPUs (AMD EPYC).", "VASP, r²SCAN single point with band energies (12 atoms, 36 k-points, bands at 104 k-points): 16 min on 16 vCPUs (AMD EPYC).", "Together these used 9.3 vCPU-hours."]}}